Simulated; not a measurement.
{"formula": "BaZnP2O7", "space_group": "P-1", "property": "point defect", "of": {"defect": "F on O's site", "site": ["O", "2i", 0.2951, 0.6521, 0.426]}, "method": {"name": "HSE06 supercell at one k-point, with the atoms held where r²SCAN left them after a search in PBEsol, and corrected for its size", "program": "VASP 6.6.1, with our DFT code for the band gap and the permittivities, and pydefect 0.10.1 for the correction"}, "notes": ["Only the nearest neighbours are listed, so longer bonds may be left out.", "The remaining notes are on the crystal's structure and ground state.", "The gap in r²SCAN is typically 20 to 30% too narrow, by our tests."], "caution": "Some of these results are doubtful; see the notes after them.", "structure": {"cell": {"a": 5.311, "b": 7.357, "c": 7.595, "alpha": 102.57, "beta": 92.5, "gamma": 94.11}, "sites": [["Ba", "2i", 0.2018, 0.2765, 0.4317], ["Zn", "2i", 0.2007, 0.1119, 0.8946], ["P", "2i", 0.2972, 0.7689, 0.2855], ["P", "2i", 0.2949, 0.6887, 0.8998], ["O", "2i", 0.0677, 0.8857, 0.2974], ["O", "2i", 0.1112, 0.8447, 0.9061], ["O", "2i", 0.2153, 0.5218, 0.7534], ["O", "2i", 0.2702, 0.6275, 0.0901], ["O", "2i", 0.2951, 0.6521, 0.426], ["O", "2i", 0.4315, 0.2311, 0.1031], ["O", "2i", 0.4559, 0.1087, 0.7033]], "relaxed_in": "r²SCAN", "starting_structure": "a measured one from the Crystallography Open Database"}, "values": {"host_band_gap_eV": 6.51, "stable_charges": [1, -1], "transition_levels": [{"charges": "+1/-1", "above_valence_band_eV": 4.53, "below_conduction_band_eV": 1.98}]}, "ground_state": {"method": "r²SCAN", "program": "our DFT code", "energy_above_hull_meV_per_atom": 0, "magnetic_order": "none"}, "notes_on_the_results": {"notes": ["Charges from +1 to −1 were calculated, in a supercell of 88 atoms whose images lie 10.3 Å apart. There, at one mean-value k-point, away from Γ, VASP relaxed 13 defect structures with PBEsol, and then, with r²SCAN, the best at each charge that the defect held. A relaxation stops, often at its first step in the second functional, once it is predicted to gain under 4 meV more in the first or 8 meV in the second, and that gain is counted. One that runs out of steps may have up to 50 meV left. The size correction (after Kumagai and Oba) uses a static permittivity of 7.0 to 10.5 by axis. Of three sites it is on the one that is lowest at a charge of +1, by 0.17 and 1.19 eV in PBEsol. Its other charges were started only there, and on another site its levels may differ. Of the seven sites that O has, only three were calculated.", "VASP then ran HSE06 on three of the defect's structures and on the perfect cell, with the atoms held. Those are the states that were stable in r²SCAN or might become so, and the hybrid hasn't tested any other charge. The valence-band top is the perfect cell's highest level, moved by r²SCAN's step from its k-point to the true top, and the gap of 6.5 eV is HSE06's by our DFT code.", "As the Fermi level rises through the gap, the defect's charge goes from +1 to −1. (+1/−1) lies 4.53 eV above the valence-band top and 1.98 eV below the conduction-band bottom. It takes more than one electron at once (negative U), and there the charge 0 lies 0.95 eV higher.", "Counting from the valence-band top, the study from r²SCAN's energies, in the same gap, has (+1/−1) at 4.44 eV.", "At a charge of +1, it has 1 P at 1.58 Å, where O had 1 P at 1.51 Å. At a charge of −1, it has 3 O at 2.54 to 2.97 Å, 3 Ba at 2.55 to 2.77 Å and 2 P at 2.70 to 2.78 Å, where O had 1 P at 1.51 Å and 1 Ba at 2.81 Å, and lies 1.2 Å off the site, and 2 O atoms have moved 0.8 Å away from the defect's site.", "HSE06 often makes so wide a gap too narrow, by a few tenths of an eV or, in the widest, by over 2 eV, so levels may lie further from one edge or both than is given, and one just inside the true gap may be missed."], "on_the_method": {"known_error": "Twenty donors' levels were 0.13 eV from measured ones on average, but the eight deeper than 0.1 eV were 0.3 off and the worst 1.2."}}, "run_times": {"this_property": ["Our DFT code, r²SCAN single point (22 atoms, 36 k-points): 15 s on 4 vCPUs (AMD EPYC).", "Our DFT code, HSE06 single point with band energies (22 atoms, 24 k-points, bands at 1 k-point): 89 s on 16 vCPUs (AMD EPYC).", "Our DFT code, r²SCAN single point with band energies (22 atoms, 72 k-points, bands at 4 k-points): 10 s on 16 vCPUs (AMD EPYC).", "Our DFT code, r²SCAN DFPT Γ-point phonons, permittivity and Born charges with their ground state (22 atoms, 36 k-points, further k-points of its own for the field's response): 50 s on 16 vCPUs (AMD EPYC).", "pydefect, finite-size charge corrections, 14 runs: 2 to 3 s each on 4 vCPUs, summing to 31 s.", "Its runs, timed or not, include those on the perfect crystal, and the semilocal search for the defect's structures."]}}